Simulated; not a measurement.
{"formula": "Y2Zn4Ga3Al", "space_group": "P-4m2", "property": "optical response and colour of a metal", "method": {"name": "r²SCAN", "program": "dft", "known_error": "In our tests on 21 metals, its reflectance near 633 nm missed the measured one by 4 percentage points in the median, but by 19 to 28 in copper, TiN and AuAl₂, and in an earlier test by 38 in VN."}, "notes": ["The spectrum is that of independent particles, without local fields or spin–orbit coupling. The free electrons' damping isn't calculated, but taken as 0.1 eV. The transitions between bands are smeared by 0.1 eV, and their lifetimes, which would smooth peaks and dips, are left out.", "A reflectance is a flat surface's at normal incidence, and the colour is that of its mirror reflection in daylight. They and ε are means over polarisations. The film is free-standing and has that mean ε, and the sunlight is AM1.5G. The sphere is far smaller than the wavelength, and a value for a range is a mean over photon energy.", "The lowest plasmon is taken as the first energy at which ε₁ rises through zero with an ε₂ under 2, or under 5 if that zero is sharp. The strongest peak of energy loss can lie far higher. Over 8 eV ε₁ often grazes zero, so the plasmon can be many eV wide, and another zero could have counted. Its energy hasn't been tested against measurement."], "structure": {"cell": {"a": 4.074, "c": 10.805}, "sites": [["Y", "2g", 0, 0.5, 0.2466], ["Zn", "1a", 0, 0, 0], ["Zn", "1b", 0.5, 0.5, 0], ["Zn", "2g", 0, 0.5, 0.6414], ["Ga", "1c", 0.5, 0.5, 0.5], ["Ga", "2g", 0, 0.5, 0.8626], ["Al", "1d", 0, 0, 0.5]], "relaxed_in": "r²SCAN", "starting_structure": "a calculated one from the Alexandria database"}, "values": {"unscreened_plasma_energy_of_free_electrons_eV": 4.7, "least_unscreened_plasma_energy_over_polarisations_eV": 3.82, "polarisation_of_plasmon_and_onset": "across c", "lowest_plasmon_eV": 13.91, "interband_onset_eV": null, "reflectance_percent": {"450 nm": 55, "550 nm": 57, "633 nm": 55, "650 nm": 55}, "permittivity_at_633_nm": {"ε1": 2.6, "ε2": 24}, "interband_ε2": {"0.5 eV": 29, "0.75 eV": 20, "1 eV": 25, "1.25 eV": 28, "1.5 eV": 31, "2 eV": 24, "3 eV": 19, "5 eV": 7.7}, "colour_CIELAB": {"L*": 80, "a*": -1, "b*": 1, "C*": 2}, "sunlight_absorbed_by_an_opaque_piece_percent": 41, "daylight_through_a_10_nm_film_percent": 18, "width_of_hyperbolic_range_eV": 0.0, "absorption_of_a_small_sphere_in_water_um2_per_um3": {"400 to 700 nm": 12, "700 to 1350 nm": 4.5}, "mean_interband_ε2_from_800_to_2500_nm": 26}, "ground_state": {"method": "r²SCAN", "program": "dft", "energy_above_hull_meV_per_atom": 8, "magnetic_order": "none"}, "notes_on_the_results": {"notes": ["The free electrons' plasma energy is 4.70 eV (5.1 across c and 3.8 along c). The plasmon is given for light polarised across c, where the crystal conducts best. That polarisation's ε₁ first rises through zero at 0.90 eV, but with an ε₂ of 27 that is too damped to count as a plasmon. The lowest zero that is sharp, or has little loss, is the plasmon at 13.91 eV.", "Up to 8 eV, the mean ε₂ of the transitions between bands has a local peak of 31 at 1.5 eV. For light polarised across c, the ε₂ of the transitions between bands is already over 1 at 0.3 eV, the lowest energy that is looked at, so no onset is given. A clear window, in which it stays under 1 just above the plasmon, is looked for only where the plasmon lies under 5 eV.", "At 633 nm, by axis, ε is 4.2 + 24i across c and −0.52 + 24i along c. Depending on the polarisation, it reflects 54% across c and 57% along c, a contrast of 3 points.", "The absorption of a small sphere of it in water has no strong, clear peak between 0.5 and 5 eV, but rises to 55 μm² per μm³ by 5 eV. The sphere's plasmon needs ε₁ near −3.5 and a small ε₂.", "From 2.24 eV to 2.68 eV, ε₁ is negative for one polarisation and positive for another, and that is the widest of several such stretches. But to count as hyperbolic it has to be larger in size than ε₂ in both, and no such range is 0.05 eV wide. Within that stretch it comes nearest at 2.26 eV, where ε is −0.29 + 25i across c and 0.20 + 22i along c."]}, "run_times": {"this_property": ["r²SCAN single point with independent-particle optics (10 atoms, 324 k-points, 63 empty bands, k·p interpolation between the k-points): 17 min on 4 vCPUs (AMD EPYC)."]}}